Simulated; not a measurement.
{"formula": "Hf3Te2", "space_group": "I4/mmm", "property": "relaxed structure and formation energy", "method": {"name": "r²SCAN+rVV10", "program": "dft", "known_error": "On layered crystals in our tests, it missed measured formation enthalpies by 0.08 eV per atom and volumes by 1.9% on average. Its competing phases and elements may have used any of our builds. Put on one zero, their energies agreed within 0.13 meV per atom in nine of ten, but about one magnetic run in fifty ended in another state."}, "notes": ["A learned potential took the relaxation's first steps, and DFT finished it. No distortion of lower symmetry was looked for, except any that an order of spins or orbitals brings, so the crystal may be unstable against one.", "The values with spin–orbit coupling rest on a further run, with no atom moved. All the others leave it out.", "The hull is built from a list of measured and predicted phases of these elements, in the same method. Most of those were relaxed by a learned potential and then loosely by DFT, which in a few left the potential's cell as it was.", "In our tests the cohesive energies of 22 transition metals missed by 0.4 eV per atom on average, and a compound carries its elements' errors in proportion.", "The states at the Fermi level are averaged over about 0.1 eV.", "A label such as Hf1 counts that element's sites, in the structure's order.", "The formation energy is relative to hcp Hf and trigonal Te.", "Our list of phases has no other structure of this formula, so none was compared."], "values": {"formation_energy_eV_per_atom": -0.71, "energy_above_hull_meV_per_atom": 0, "cohesive_energy_eV_per_atom": 5.72, "band_gap_eV": 0.0, "states_at_fermi_level_per_eV_per_atom": 0.38, "unenhanced_sommerfeld_coefficient_mJ_per_K2_per_mol_of_atoms": 0.89, "density_g_per_cm3": 10.6, "volume_Å3_per_atom": 24.76, "magnetic_order": "none", "formation_energy_with_spin_orbit_eV_per_atom": -0.705, "band_gap_with_spin_orbit_eV": 0.0, "states_at_fermi_level_with_spin_orbit_per_eV_per_atom": 0.38, "dimensions_of_bonding": 2, "is_polar": false, "nearest_neighbours_Å": {"Hf–Te": 2.92}, "neighbours": {"Hf1": "2 Te at 3.02 Å and 12 Hf (8 at 3.11 and 4 at 3.68 Å)", "Hf2": "4 Te at 2.92 Å and 9 Hf (4 at 3.11, 1 at 3.42 and 4 at 3.68 Å)", "Te": "5 Hf (4 at 2.92 and 1 at 3.02 Å)"}, "lowest_mixture_of_other_formulas": [{"formula": "Hf5Te4", "space_group": "I4/m", "share_of_atoms": 0.6, "formation_energy_eV_per_atom": -0.745, "structure_is_from": "the Materials Project"}, {"formula": "Hf2Te", "space_group": "C2/m", "share_of_atoms": 0.4, "formation_energy_eV_per_atom": -0.58, "structure_is_from": "the Materials Project"}], "energy_above_that_mixture_meV_per_atom": -31}, "structure": {"cell": {"a": 3.683, "c": 18.253}, "sites": [["Hf", "2a", 0, 0, 0], ["Hf", "4e", 0, 0, 0.4064], ["Te", "4e", 0, 0, 0.1657]], "relaxed_in": "r²SCAN+rVV10", "before_relaxation": {"source": "a calculated one from the Materials Project", "space_group": "I4/mmm", "cell": {"a": 3.684, "c": 18.717}, "sites": [["Hf", "2a", 0, 0, 0], ["Hf", "4e", 0, 0, 0.4076], ["Te", "4e", 0, 0, 0.1625]]}}, "notes_on_the_results": {"notes": ["Through its 2 Te, Hf1 shares corners with 8 Hf (Hf–Te–Hf 63°). Through its 4 Te, Hf2 shares edges with 4 Hf, and corners with 8 Hf (Hf–Te–Hf 63 to 126°).", "The strongest bonds, judged by their lengths, form layers, and the shortest contact between those is Te–Te at 4.03 Å.", "The relaxed crystal is itself among the listed phases, one from the Materials Project, and the Materials Project or the COD lists a sample in its space group.", "No lower state came from starting with parallel spins."]}, "run_times": {"relaxation_and_ground_state": ["r²SCAN+rVV10 single point, 4 runs (5 atoms): from 5 s (256 k-points, light settings) to 10 s (256 k-points, spin-polarised, light settings) on 4 vCPUs (AMD EPYC), summing to 31 s.", "r²SCAN+rVV10 relaxation (5 atoms, 288 k-points, 7 steps): 21 s on 4 vCPUs (AMD EPYC).", "r²SCAN+rVV10 relaxation (5 atoms, 800 k-points, 6 steps): 11 s on 16 vCPUs (AMD EPYC).", "r²SCAN+rVV10 single point with band energies (5 atoms, 512 k-points, bands at 184 k-points): 15 s on 4 vCPUs (AMD EPYC).", "r²SCAN+rVV10 single point with density of states (5 atoms, 144 k-points, 1,152-point k-mesh for the density of states): 8 s on 4 vCPUs (AMD EPYC).", "r²SCAN+rVV10+SOC single point with density of states (5 atoms, 144 k-points, 1,152-point k-mesh for the density of states): 13 s on 16 vCPUs (AMD EPYC).", "Together these used 11 vCPU-minutes."]}}